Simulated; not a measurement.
{"formula": "Sm2Si2O7", "space_group": "P2_1/c", "property": "relaxed structure and formation energy", "method": {"name": "r²SCAN", "program": "our DFT code", "known_error": "On compounds of trivalent lanthanides with 4f in the core in our tests, it missed measured volumes by 1.5% and five formation enthalpies by 0.1 eV per atom on average. Its competing phases and elements may have used any of our builds. Put on one zero, their energies agreed within 0.13 meV per atom in nine of ten, but about one magnetic run in fifty ended in another state."}, "notes": ["A learned potential took the relaxation's first steps, and DFT finished it. No distortion of lower symmetry was looked for, except any that an order of spins or orbitals brings, so the crystal may be unstable against one.", "The hull is built from a list of measured and predicted phases of these elements, in the same method. Most of those were relaxed by a learned potential and then loosely by DFT, which in a few left the potential's cell as it was.", "A label such as Sm1 counts that element's sites, in the structure's order.", "The measured crystal that matches it was made under high pressure, and may be only metastable at normal pressure.", "The formation energy is relative to rhombohedral Sm, diamond Si and O₂ molecules.", "The relaxed crystal is itself among the listed phases, one from the Materials Project.", "Sm is calculated as trivalent, with its 4f electrons held in the core, so their moment and levels are left out. Its PAW file is pslibrary's, regenerated with an added f projector that was set by agreement with VASP.", "Holding 4f in the core leaves false steps in formation energy from one lanthanide to the next. In our tests against measurement, and relative to La₂O₃, the sesquioxides in plain r²SCAN are bound too weakly by 0.4 eV for each Pr, 0.25 for Nd and 0.1 for Sm, and too strongly by up to 0.1 for Tb to Er and 0.2 for Tm. Gd's and Lu's, with 4f in the valence, are 0.15 and 0.2 too weak on that scale. The steps are smaller in alloys. The energy above the hull mostly cancels these steps. A frozen 4f shell overstates the lanthanides' contraction. In our r²SCAN tests against measured cells, insulators' volumes were typically 2% too large with Pr or Nd and 1 to 2% too small with Dy to Tm, against 0.5% too large with Y, La or Lu. Sm's empty 4f level may really lie below the conduction band, and narrow the gap.", "The gap in r²SCAN is usually too narrow, unless a real 4f level lies inside it."], "values": {"formation_energy_eV_per_atom": -3.469, "energy_above_hull_meV_per_atom": 0, "band_gap_eV": 5.35, "gap_is_direct": true, "least_direct_gap_eV": 5.35, "density_g_per_cm3": 5.89, "volume_Å3_per_atom": 12.02, "magnetic_order_without_4f_moments": "none", "dimensions_of_bonding": 3, "is_polar": false, "nearest_neighbours_Å": {"Si–O": 1.6, "Sm–O": 2.3}, "neighbours": {"Sm1": "8 O at 2.30 to 2.61 Å [1 more O at 3.46 Å]", "Sm2": "9 O at 2.39 to 2.93 Å [1 more O at 3.22 Å]", "Si1 and Si2": "4 O at 1.60 to 1.66 Å [SiO₄ tetrahedron, angles 103 to 115°]", "O1 and O3": "1 Si at 1.64 Å and 3 Sm at 2.41 to 2.61 Å", "O2 and O6": "1 Si at 1.60 to 1.61 Å and 2 Sm at 2.30 to 2.44 Å", "O4 and O5": "1 Si at 1.62 Å and 3 Sm (2 at 2.39 to 2.57 and 1 at 2.83 to 2.93 Å)", "O7": "2 Si at 1.66 Å (123° apart) and 1 Sm at 2.57 Å"}, "shortest_distances_of_other_pairs_Å": {"Si–Si": 2.91, "Sm–Si": 3.09, "Sm–Sm": 3.76}, "lowest_mixture_of_other_formulas": [{"formula": "Sm2SiO5", "space_group": "P2_1/c", "share_of_atoms": 0.727, "formation_energy_eV_per_atom": -3.604, "structure_is_from": "the Materials Project"}, {"formula": "SiO2", "space_group": "P3_221", "share_of_atoms": 0.273, "formation_energy_eV_per_atom": -3.021, "structure_is_from": "the Materials Project"}], "energy_above_that_mixture_meV_per_atom": -24}, "measured": ["Measured at an unlisted temperature: a = 6.604 Å, b = 6.685 Å, c = 12.646 Å and β = 108.17° (Fleet and Liu, Journal of Solid State Chemistry 161, 166, 2001; COD 1526036). That crystal was made under high pressure. The relaxed volume is 0.3% smaller. In the measured cell, the relaxed fractional coordinates put every atom within 0.03 Å of its measured place.", "Measured: density 5.11 g/cm³ (type G (pseudo-orthorhombic, P21/n), powder, 293 K, pycnometer).", "Measured: density 5.2 g/cm³ (monoclinic).", "Measured on Sm2Si2O7 (P41): volume 12.43 Å³/atom (diffraction)."], "structure": {"cell": {"a": 6.598, "b": 6.68, "c": 12.616, "beta": 107.96}, "sites": [["Sm", "4e", 0.029, 0.107, 0.3616], ["Sm", "4e", 0.355, 0.1832, 0.1565], ["Si", "4e", 0.2075, 0.5746, 0.3909], ["Si", "4e", 0.396, 0.6746, 0.085], ["O", "4e", 0.0026, 0.7198, 0.3339], ["O", "4e", 0.1617, 0.1084, 0.9621], ["O", "4e", 0.2234, 0.009, 0.5488], ["O", "4e", 0.2932, 0.5054, 0.2891], ["O", "4e", 0.2965, 0.6703, 0.654], ["O", "4e", 0.3772, 0.0863, 0.3424], ["O", "4e", 0.4051, 0.7148, 0.4691]], "relaxed_in": "r²SCAN", "before_relaxation": {"source": "a measured one from the Crystallography Open Database", "space_group": "P2_1/c", "cell": {"a": 6.604, "b": 6.685, "c": 12.646, "beta": 108.17}, "sites": [["Sm", "4e", 0.0301, 0.1062, 0.3616], ["Sm", "4e", 0.356, 0.1825, 0.1566], ["Si", "4e", 0.2067, 0.5746, 0.3913], ["Si", "4e", 0.3964, 0.6742, 0.0852], ["O", "4e", 0.002, 0.7192, 0.3358], ["O", "4e", 0.1626, 0.1092, 0.9618], ["O", "4e", 0.2264, 0.0081, 0.55], ["O", "4e", 0.2929, 0.5071, 0.2908], ["O", "4e", 0.2995, 0.6715, 0.6551], ["O", "4e", 0.3753, 0.0861, 0.3417], ["O", "4e", 0.4054, 0.7145, 0.4699]]}}, "notes_on_the_results": {"notes": ["Through its 8 O, Sm1 shares a face with 1 Sm, edges with 4 Sm and 2 Si, and corners with 3 Sm and 4 Si. Through its 9 O, Sm2 shares a face with 1 Sm, edges with 5 Sm and 2 Si, and corners with 1 Sm and 6 Si. Through its 4 O, each Si shares edges with 2 Sm, and corners with 5 Sm and 1 Si (Si–O–Si 123°).", "Another structure of this formula, in space group P4_1, lies 2 meV per atom below the crystal, which counts as a tie, and its volume is about 3% larger.", "No moments survive from a start with parallel spins.", "The band gap is direct, at the zone-boundary point k = (0.5, 0, 0). Here k is in the reciprocal axes of the conventional cell."]}, "run_times": {"relaxation_and_ground_state": ["The learned potential PET-OMat, first guess at the structure, which DFT may not use (44 atoms): 15 s on 4 vCPUs (Intel Xeon).", "Our DFT code, r²SCAN single point, 2 runs (44 atoms): 56 s (24 k-points, spin-polarised) and 58 s (72 k-points) on 4 vCPUs (Intel Xeon 6975P-C).", "Our DFT code, r²SCAN relaxation (44 atoms, 24 k-points, 6 steps): 44 s on 4 vCPUs (Intel Xeon 6975P-C).", "Our DFT code, r²SCAN single point with band energies (44 atoms, 24 k-points, bands at 54 k-points): 26 s on 16 vCPUs (Intel Xeon).", "Our DFT code, r²SCAN single point with band energies, 2 runs (44 atoms, 24 k-points): 37 s (bands at 17 k-points) and 66 s (bands at 30 k-points) on 4 vCPUs (Intel Xeon 6975P-C).", "Together these used 25 vCPU-minutes."]}}